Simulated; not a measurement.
{"fragment": "N2O", "formula": "N2O", "covered_by": "(Cp)*, 4 in the cell, or 2.3 a nm²", "abbreviations": {"Cp": "cyclopentadienyl, C5H5"}, "face": "Mo(110)", "about": "Part of a network of reactions for the thermal atomic layer deposition of Mo on itself. The slab was cut from the crystal at rev-vdW-DF2's lattice (a = 3.149 Å), and is 6.7 Å thick, with its lowest 50% of atoms held. In rev-vdW-DF2's tests of this slab with Cl, CO and an adatom, a finer k-mesh than the energies' moved an energy of adsorption by up to 0.03 eV (1.5%), a wider cell (where the site was the same) by 0.02 eV (0.8%), and more held layers by 0.02 eV (0.9%), where the percentages are of those energies' mean size. ", "method": "Plane-wave PAW DFT in our DFT code. rev-vdW-DF2 made the structures and vibrations, from starts that learned potentials proposed, and r²SCAN+rVV10, optB88-vdW and RPBE are single points on those structures. optB88-vdW is close kin to rev-vdW-DF2, so their agreement shows little. RPBE has no dispersion, so it binds large fragments too weakly, to the slab and to each other. A star marks what is adsorbed. Energies are electronic, with no zero-point energy unless they say so. PET-MAD ran with D3 dispersion. The slab is Mo100, with its lowest 50 atoms held, in a cell of 1.75 nm² by 22.5 Å, with a dipole correction. Its k-mesh is 2×2 shifted for structures and 3×3 for energies, which are extrapolated from a Gaussian smearing of 0.2 eV. Each energy had a search for lower electronic states. rev-vdW-DF2's also tested for a magnet, and the other methods have spin only where it found one. In a bond or a structure the slab's atoms are marked (s) and the layer's (l), and z is from the slab's highest atom under the layer alone. Atoms count as bonded within 1.22 times the sum of their covalent radii plus 0.1 Å, and hollows of different stacking aren't told apart. Wavenumbers are with the slab held still, so by the reduced mass the stretch of a bond to one of its atoms is too low, by up to about half where that atom is much the lighter. The layer is held still too, so the stretch of a heavy atom's bond to one of its light atoms can be several times too low. The layer's copies are spectators, and whatever the equation names is added to them. Every structure has that same count, which stay whole on the slab but are arranged anew, and its energy is taken against the layer alone, as its own search arranged it, which needn't be the lowest way. What is added can squeeze the spectators into the rest of a small cell, which can cost more than on a wide face at this coverage. Only a metal atom that is added, bare or in a complex, may bond to spectators, and not if one of its ligands is their like. Any other bond to one counts as another species, and so as another step. Whether such a layer would form, or last at a process's temperature, isn't tested here.", "the_layer_alone_in_rev-vdW-DF2": {"copies_by_their_bonds": {"C to 1 Mo; C to 2 Mo (×4)": 4}}, "known_errors": ["Against 9 binding energies of H, O and small molecules on Ru, Rh and Ir, derived from measurements, the mean absolute error was 0.33 eV (29% of the mean size) in rev-vdW-DF2, 0.49 (43%) in r²SCAN+rVV10, 0.33 (29%) in optB88-vdW and 0.29 (25%) in RPBE. In rev-vdW-DF2, all of them were too strong. RPBE's error is mostly that of NH₃ and two alkanes, which it binds too weakly or not at all. In rev-vdW-DF2, 7 differences between them of over 0.2 eV (0.61 on average) were 25% off, and 100% had the right sign. So rev-vdW-DF2 missed our pass mark (0.2 eV and 25%, with differences under 50% off and 85% right in sign). Trends between faces are barely tested. No measured case had a halogen, a precursor or a large ligand, or was on Mo or a compound.", "That check is of clean faces. Among spectators only two values were checked, water's binding among O on Ru and CO's barrier to burning among O on Rh (with 0.44 of a layer, against the measured 0.5), and the mean absolute error was 0.18 eV (20% of the mean size) in rev-vdW-DF2, 0.33 (37%) in r²SCAN+rVV10, 0.18 (21%) in optB88-vdW and 0.27 (30%) in RPBE. These are too few for a pass.", "A lower arrangement may exist. A fragment that is no step's reactant has seldom had such a start.", "Of 161 random states and tops on covered faces, a search twice as long from another seed found one lower by over 0.1 eV for 29 (18%), by 1.12 eV at most, and only a higher one for 25. It found one for 1 of the 2 that had none.", "In 14 random cases with no spin in the narrower cells, VASP's r²SCAN+rVV10 gave the saddles' heights over their two ends within 0.008 eV of this program's on average (1.0% of their mean size), and 0.04 eV at worst."], "search": "The learned potential PET-MAD relaxed 56 starts, and then 48 changes to the lowest. The starts brought the free molecule down onto the layer or into a hole in it, or took its poses from the clean face, so a lower form may lie behind a barrier. Some were set aside, as it broke up (11 starts). Another learned potential relaxed the lowest again. DFT relaxed 4 of the proposed structures.", "reaction": "N2O(g) → N2O*", "its_energy_eV": {"covered": {"rev-vdW-DF2": -3.26, "r²SCAN+rVV10": -3.5, "optB88-vdW": -3.34, "RPBE": -1.96, "range": "1.54 eV, 51% of their mean size (0.24 eV without RPBE)", "signs": "agree"}}, "entrance": "PET-MAD pressed the molecule through the layer onto the slab and lifted it off in several ways, and DFT relaxed only the highest point of the lowest one or two, with the height of its centre held and springs that keep its bonds from stretching far, which can raise it. A point whose layer then moved by over 0.8 Å is passed over, so the easiest way in may be lower. It lay 1.9 Å from the slab, and at -0.98 eV against the free molecule in rev-vdW-DF2. So no clear barrier over the gas was seen, but the potential may hide one further in. The layer moved by up to 0.3 Å in that relaxation, so a point further in may lie higher.", "in_rev-vdW-DF2": {"bonded": "N to 3 Mo; N to 1 Mo; O to 1 Mo", "bonds_to_the_slab_Å": {"N1–Mo(s)": [2.06, 2.1, 2.16], "N2–Mo(s)": [2.2], "O3–Mo(s)": [2.0]}, "own_bonds_Å": {"N1–N2": 1.35, "N2–O3": 1.47}, "bader_charge_e": -1.69, "bader_charges_e": {"N1": -0.83, "N2": -0.14, "O3": -0.73}, "work_function_eV": {"the_layer_alone": 3.47, "with_it": 3.79}, "wavenumbers_cm-1": "153 222 318 402 423 468 555 686 980", "to_the_nearest_spectators_Å": ["O3–H(l) 2.45", "N2–H(l) 2.67", "N1–C(l) 3.01"], "structure_Å": "N1 0.00 0.00 1.22; N2 1.14 0.19 1.93; O3 1.86 -1.09 1.89; Mo(s) -0.39 -1.50 -0.12; Mo(s) -1.37 1.12 0.09; Mo(s) 1.38 1.03 -0.08; Mo(s) 2.42 -1.57 0.03; H(l) 1.06 -3.28 2.62; H(l) 2.54 2.40 2.47; C(l) -2.69 1.03 2.09"}, "notes": ["On the clean face it relaxed to N2* + O*.", "Some of the clean face's values are from a cell of another width."], "doubts": ["Some of these results are doubtful; see the notes after them."], "notes_on_the_results": {"doubts": ["In rev-vdW-DF2 1 of 4 starts of N2O* didn't stay as they were. The lowest of those became N2* + O*, 1.71 eV below the given state, which may be short-lived.", "On PET-MAD 11 of 56 starts of N2O* broke up, so it may split where it reaches the slab, as most of those starts put it in a ready hole in the layer. Its state is only the lowest that stayed whole."]}, "run_times": ["a search for a fragment's layers with the learned potential PET-MAD (190 atoms): 2,971 s on 16 vCPUs (AMD EPYC).", "anneals by molecular dynamics, and relaxations with a learned potential, and not DFT (140 atoms): 164 s on one shared H100.", "relaxations with a learned potential, and not DFT, 2 runs (140 to 143 atoms): 1 to 2 s each on one shared H100.", "rev-vdW-DF2 relaxation of a slab in our DFT code, 9 runs (140 to 143 atoms): 162 to 1,051 s each on 16 vCPUs (AMD EPYC, Intel Xeon).", "rev-vdW-DF2 single point on a slab in our DFT code, with a search for lower electronic states, 5 runs (140 to 143 atoms): 57 to 2,239 s each on 16 vCPUs (AMD EPYC, Intel Xeon).", "a search for a fragment's poses with the learned potential PET-MAD (103 atoms): 1,418 s on 16 vCPUs (Intel Xeon).", "a search for a fragment's poses among spectators with the learned potential PET-MAD (143 atoms): 1,030 s on 16 vCPUs (AMD EPYC).", "r²SCAN+rVV10 single point on a slab in our DFT code, with a search for lower electronic states, 4 runs (140 to 143 atoms): 305 to 919 s each on 16 vCPUs (AMD EPYC, Intel Xeon).", "optB88-vdW single point on a slab in our DFT code, with a search for lower electronic states, 4 runs (140 to 143 atoms): 108 to 350 s each on 16 vCPUs (AMD EPYC, Intel Xeon).", "RPBE single point on a slab in our DFT code, with a search for lower electronic states, 4 runs (140 to 143 atoms): 78 to 140 s each on 16 vCPUs (AMD EPYC, Intel Xeon).", "rev-vdW-DF2 force constants of an adsorbate by finite differences in our DFT code (143 atoms): 1,332 s on 16 vCPUs (Intel Xeon).", "rev-vdW-DF2 relaxation with a molecule's height held in our DFT code, with the learned potential PET-MAD choosing the steps, 2 runs (143 atoms): 379 to 616 s each on 16 vCPUs (AMD EPYC).", "a run of our DFT code that needed more memory (143 atoms): 537 s on 16 vCPUs (AMD EPYC).", "rev-vdW-DF2 single point on a slab in our DFT code, with a search for lower electronic states (143 atoms): 385 s on 32 vCPUs (Intel Xeon)."]}